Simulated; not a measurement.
{"material": "amorphous SiO₂/largely crystalline HfO₂ with an oxide layer of 50% Ce and 50% Zr", "family": "dipole layers between amorphous silica and largely crystalline hafnia", "design": {"dopant": "Ce", "codopant": "Zr", "share": 50}, "added_cations_1e14_per_cm2": {"Ce": 3.63, "Zr": 3.63}, "method": "Learned potentials made this structure. NEP89 quenched the two films, and PET-MAD relaxed them, and then, with every mass set to 25 u, melted the middle of the stack at 5000 K, held it at 3200 K for 4.5 ps, cooled it to 1400 K in 9 ps and then to 100 K, and relaxed it. r²SCAN at 500 eV (PAW, Γ point, dipole correction) then relaxed it for up to 12 steps, towards 0.12 eV/Å. Atoms tagged 0 stayed where the potentials put them, and those tagged 2 moved as one body. The undoped stacks' and crystalline oxides' values were calculated beforehand in the DFT code, with the same PAW files. A threshold shift is the vacuum step of a blank, which is the same stack with a layer of HfO₂, less this stack's.", "check_against_measurements": "This method missed its check: for six elements, differences between mean shifts were 0.32 V off, where 0.25 was allowed and predicting no change gives 0.44. That supports a large change's direction, and not its size. The other quantities are unchecked. No measured shift was compared for Ce. No measured shift was compared for Zr.", "limits": "There is no silicon channel, gate metal or fixed charge, and the layer was put at the interface by hand. The potentials have no explicit long-range electrostatics. PET-MAD's energies favour large dipoles more than r²SCAN's do, so it probably exaggerates differences between layers. The slab's free faces can set its gap. The melt's height is fixed by an assumed volume for each oxide, which the added thickness mostly repeats.", "note": "This is one small glass. Its step scatters from glass to glass by 0.6 to 1.2 V, depending on the layer, so only the mean of many is a prediction. A state's shares are as the DFT code divides it among the atoms, and another division would give other shares.", "zero_of_the_shifts": "The blank only adds HfO₂ to HfO₂, which should shift nothing, yet its vacuum step lies 0.26 ± 0.05 V from that of the stack with no layer, for an unknown cause. So the zero of these shifts is unsure by about that much, and those from the blank were mostly more negative than the measured ones.", "threshold_shift_of_all_cells_V": {"mean": -0.404, "standard_error": 0.06, "cells": 124, "mean_from_the_stack_with_no_layer": -0.144}, "r2SCAN": {"vacuum_step_hafnia_less_silica_eV": -0.353, "slab_gap_eV": 0.836, "highest_filled_state_shares": {"Si": 0.0, "O": 0.92, "Hf": 0.03, "Zr": 0.01, "Ce": 0.04}, "lowest_empty_state_shares": {"Si": 0.0, "O": 0.03, "Hf": 0.0, "Zr": 0.0, "Ce": 0.97}, "threshold_shift_V": -0.609, "largest_force_left_eV_per_angstrom": 0.66, "dopants": {"Ce": {"effective_coordination_number": 3.7, "oxygen_bond_angstrom": 2.123, "share_of_its_oxygens_on_Si": 0.33, "share_of_its_oxygens_on_Hf": 0.4}, "Zr": {"effective_coordination_number": 5.35, "oxygen_bond_angstrom": 2.101, "share_of_its_oxygens_on_Si": 0.33, "share_of_its_oxygens_on_Hf": 0.48}}, "Si_O_Si_bridges": 43, "oxygens_on_one_Si": 10, "O_O_bonds": 0}, "structure_from_the_learned_potentials": {"cell_angstrom": [10.5, 10.5, 29.0], "elements": "Si O Si O O Si Si O Si O O O O Si O Si O O O O Si O Si O O Si Si Si O O O O Si O O Si O O O Si O O O Si O Si O O O O O O O Si Si O O O O O O O Si Si Si O Si O O Si O O Hf Hf Hf Hf Hf O O O Hf Hf O Hf Hf O O O O O O Hf O O O O O O Hf Hf O Hf O O O O O O Hf O O O Hf O Hf O Hf Hf O O O O O Hf O Hf O O O O O Hf Hf O Hf Hf O O O O O O O O Zr Zr O Zr O Ce O Ce O O O O O O Ce O O O O O Zr O O Ce", "tags": "111100101001000000000101111000010101001010100010101100110001111111110011222122222111221121121212111112121112121222121121221212121221122121112122111111111111111111111111", "positions_angstrom": [[7.428, 4.822, 8.976], [5.046, 3.575, 12.392], [0.699, 2.47, 11.703], [1.717, 4.471, 15.005], [0.617, 8.298, 5.598], [5.634, 7.336, 8.278], [6.186, 4.586, 11.841], [6.863, 6.361, 8.728], [6.691, 9.553, 13.195], [8.092, 10.269, 7.674], [0.619, 5.64, 5.733], [5.18, 8.224, 9.552], [3.835, 1.949, 5.107], [0.667, 4.243, 6.564], [4.625, 6.351, 7.452], [8.202, 0.136, 6.08], [4.425, 3.103, 7.349], [7.179, 9.641, 5.268], [0.771, 4.534, 8.162], [8.822, 2.155, 8.308], [4.677, 1.736, 8.187], [6.777, 4.145, 10.295], [8.435, 2.931, 6.941], [1.598, 0.544, 9.716], [2.848, 5.474, 12.534], [3.726, 6.235, 11.422], [2.923, 1.05, 10.486], [1.352, 7.004, 6.194], [7.817, 1.752, 5.957], [5.42, 7.312, 5.106], [9.778, 3.491, 6.241], [1.949, 8.497, 9.73], [3.579, 0.453, 5.75], [8.168, 10.083, 12.624], [2.006, 3.444, 6.131], [4.643, 8.916, 10.948], [9.753, 10.49, 5.599], [1.272, 7.04, 7.827], [3.762, 7.839, 11.708], [5.799, 8.831, 5.672], [3.857, 10.31, 10.905], [2.869, 7.014, 5.645], [2.255, 1.953, 11.647], [7.788, 0.97, 8.722], [6.238, 1.427, 8.511], [0.658, 9.84, 6.095], [8.978, 5.056, 9.318], [2.009, 0.063, 5.541], [0.563, 6.174, 10.168], [0.725, 9.852, 7.704], [7.977, 0.607, 10.293], [6.074, 9.231, 11.664], [3.978, 0.544, 7.328], [3.627, 3.347, 5.953], [0.288, 3.849, 14.51], [9.986, 9.257, 9.92], [5.976, 8.555, 7.265], [4.214, 4.76, 5.354], [7.401, 4.099, 7.464], [9.891, 2.71, 15.208], [9.73, 5.105, 14.387], [3.862, 1.963, 9.552], [0.03, 4.752, 9.585], [1.77, 6.931, 9.378], [8.529, 1.005, 11.846], [5.31, 5.893, 11.359], [0.904, 9.664, 9.289], [0.656, 3.339, 13.017], [4.566, 9.791, 5.19], [4.319, 6.324, 5.85], [7.823, 2.171, 12.648], [3.1, 6.148, 9.88], [6.818, 4.313, 22.362], [9.405, 2.56, 23.461], [4.155, 9.562, 23.453], [2.542, 4.482, 18.525], [9.407, 9.559, 23.458], [8.258, 0.813, 23.886], [5.409, 6.06, 21.878], [2.687, 6.062, 22.073], [1.571, 4.313, 22.365], [5.247, 5.87, 19.856], [4.035, 4.089, 19.88], [0.042, 2.552, 19.641], [9.404, 6.058, 23.46], [5.449, 4.315, 23.837], [1.672, 2.566, 18.354], [1.302, 4.361, 20.238], [0.199, 7.814, 23.827], [6.225, 7.758, 20.171], [7.504, 4.533, 16.341], [1.572, 7.813, 22.357], [8.487, 7.513, 15.996], [8.257, 4.313, 23.889], [1.341, 0.823, 20.23], [0.198, 4.308, 23.834], [8.934, 5.99, 18.226], [9.231, 8.123, 19.275], [2.34, 7.827, 18.262], [2.76, 0.648, 18.613], [4.057, 0.808, 20.147], [6.82, 7.807, 22.358], [3.448, 2.116, 14.648], [2.684, 2.564, 22.077], [6.638, 0.845, 20.13], [1.278, 9.654, 18.19], [5.82, 7.366, 16.532], [0.16, 2.555, 21.879], [5.198, 2.453, 19.733], [7.939, 6.058, 22.067], [4.369, 5.84, 14.733], [5.406, 2.57, 21.877], [6.822, 0.812, 22.359], [2.684, 9.563, 22.065], [7.669, 7.568, 17.719], [5.448, 0.814, 23.826], [10.49, 9.57, 19.769], [5.514, 9.626, 19.72], [8.258, 7.805, 23.886], [6.409, 5.809, 18.24], [7.934, 2.564, 22.072], [3.008, 7.816, 23.884], [9.16, 2.68, 18.05], [4.155, 2.564, 23.463], [1.223, 7.796, 20.191], [1.569, 0.812, 22.359], [6.592, 2.699, 18.317], [3.008, 0.811, 23.884], [1.164, 6.005, 18.185], [0.157, 9.564, 21.873], [5.449, 7.813, 23.83], [5.517, 5.245, 16.29], [7.933, 4.276, 18.519], [3.008, 4.316, 23.894], [4.156, 6.063, 23.463], [10.336, 6.113, 19.695], [5.407, 9.558, 21.87], [2.635, 7.476, 16.368], [10.324, 7.664, 13.884], [6.606, 4.278, 20.27], [0.164, 6.058, 21.88], [4.305, 1.713, 17.801], [0.198, 0.807, 23.833], [7.931, 9.56, 22.076], [4.887, 1.331, 15.719], [3.775, 3.941, 13.929], [3.978, 10.128, 16.239], [7.75, 1.089, 18.066], [5.526, 3.463, 15.107], [8.205, 8.31, 10.509], [2.815, 8.331, 13.946], [4.513, 8.374, 15.187], [10.13, 1.243, 11.708], [8.521, 7.112, 11.898], [3.978, 4.496, 17.186], [7.242, 4.945, 13.042], [3.549, 6.457, 19.093], [0.322, 3.463, 10.474], [7.807, 3.132, 14.705], [6.845, 8.118, 13.899], [3.796, 9.208, 18.787], [5.694, 10.432, 14.097], [9.365, 0.683, 19.432], [7.108, 1.334, 16.129], [8.575, 6.803, 14.082], [6.952, 9.578, 18.182], [9.356, 4.27, 20.004], [1.618, 6.775, 14.434]]}, "structure_after_r2SCAN": {"cell_angstrom": [10.5, 10.5, 29.0], "elements": "Si O Si O O Si Si O Si O O O O Si O Si O O O O Si O Si O O Si Si Si O O O O Si O O Si O O O Si O O O Si O Si O O O O O O O Si Si O O O O O O O Si Si Si O Si O O Si O O Hf Hf Hf Hf Hf O O O Hf Hf O Hf Hf O O O O O O Hf O O O O O O Hf Hf O Hf O O O O O O Hf O O O Hf O Hf O Hf Hf O O O O O Hf O Hf O O O O O Hf Hf O Hf Hf O O O O O O O O Zr Zr O Zr O Ce O Ce O O O O O O Ce O O O O O Zr O O Ce", "tags": "111100101001000000000101111000010101001010100010101100110001111111110011222122222111221121121212111112121112121222121121221212121221122121112122111111111111111111111111", "positions_angstrom": [[7.466, 4.835, 8.958], [5.137, 3.49, 12.257], [0.613, 2.415, 11.605], [1.86, 4.249, 14.732], [0.617, 8.298, 5.598], [5.634, 7.336, 8.278], [6.274, 4.539, 11.802], [6.863, 6.361, 8.728], [6.655, 9.434, 13.204], [8.092, 10.269, 7.674], [0.619, 5.64, 5.733], [5.193, 8.241, 9.542], [3.835, 1.949, 5.107], [0.667, 4.243, 6.564], [4.625, 6.351, 7.452], [8.202, 0.136, 6.08], [4.425, 3.103, 7.349], [7.179, 9.641, 5.268], [0.771, 4.534, 8.162], [8.822, 2.155, 8.308], [4.677, 1.736, 8.187], [6.877, 4.11, 10.265], [8.435, 2.931, 6.941], [1.578, 0.5, 9.72], [2.897, 5.323, 12.368], [3.795, 6.147, 11.328], [2.897, 1.025, 10.49], [1.352, 7.004, 6.194], [7.817, 1.752, 5.957], [5.42, 7.312, 5.106], [9.778, 3.491, 6.241], [1.92, 8.449, 9.748], [3.579, 0.453, 5.75], [8.127, 10.005, 12.603], [2.006, 3.444, 6.131], [4.608, 8.879, 10.948], [9.753, 10.49, 5.599], [1.272, 7.04, 7.827], [3.765, 7.746, 11.662], [5.799, 8.831, 5.672], [3.806, 10.26, 10.909], [2.869, 7.014, 5.645], [2.194, 1.955, 11.62], [7.788, 0.97, 8.722], [6.238, 1.427, 8.511], [0.658, 9.84, 6.095], [9.011, 5.13, 9.257], [2.009, 0.063, 5.541], [0.648, 6.074, 10.206], [0.725, 9.852, 7.704], [7.959, 0.528, 10.267], [6.038, 9.188, 11.661], [3.978, 0.544, 7.328], [3.627, 3.347, 5.953], [0.356, 3.757, 14.376], [9.954, 9.197, 9.882], [5.976, 8.555, 7.265], [4.214, 4.76, 5.354], [7.401, 4.099, 7.464], [10.056, 2.559, 15.066], [9.96, 5.118, 14.441], [3.853, 1.924, 9.556], [0.027, 4.712, 9.573], [1.793, 6.88, 9.367], [8.503, 0.921, 11.818], [5.387, 5.847, 11.292], [0.89, 9.619, 9.284], [0.412, 3.427, 12.79], [4.566, 9.791, 5.19], [4.319, 6.324, 5.85], [7.796, 2.096, 12.578], [3.169, 6.126, 9.78], [6.757, 3.744, 22.129], [9.344, 1.991, 23.228], [4.094, 8.993, 23.22], [2.588, 3.809, 18.21], [9.347, 8.99, 23.225], [8.198, 0.244, 23.653], [5.348, 5.492, 21.645], [2.626, 5.493, 21.84], [1.51, 3.744, 22.132], [5.188, 5.345, 19.628], [4.004, 3.569, 19.652], [0.012, 1.96, 19.388], [9.344, 5.49, 23.227], [5.388, 3.746, 23.604], [1.555, 1.995, 18.038], [1.309, 3.781, 19.976], [0.138, 7.246, 23.594], [6.219, 7.22, 19.91], [7.597, 4.186, 16.213], [1.511, 7.244, 22.124], [8.421, 7.086, 15.906], [8.196, 3.744, 23.656], [1.296, 0.28, 19.988], [0.137, 3.739, 23.602], [8.866, 5.59, 18.342], [9.03, 8.043, 18.805], [2.271, 7.245, 18.072], [2.764, 0.128, 18.164], [4.054, 0.238, 19.696], [6.76, 7.239, 22.126], [3.425, 1.906, 14.414], [2.624, 1.996, 21.844], [6.59, 0.308, 19.917], [1.254, 9.103, 17.938], [5.748, 7.013, 16.42], [0.099, 1.986, 21.646], [5.162, 1.944, 19.497], [7.878, 5.49, 21.834], [4.523, 5.582, 14.502], [5.345, 2.002, 21.644], [6.761, 0.244, 22.126], [2.623, 8.994, 21.832], [7.617, 7.158, 17.66], [5.387, 0.245, 23.593], [10.484, 9.098, 19.514], [5.423, 9.083, 19.482], [8.198, 7.236, 23.653], [6.38, 5.323, 18.035], [7.873, 1.995, 21.839], [2.947, 7.247, 23.651], [9.102, 2.18, 17.79], [4.094, 1.995, 23.23], [1.063, 7.212, 19.915], [1.508, 0.243, 22.126], [6.563, 2.175, 18.094], [2.947, 0.242, 23.651], [1.184, 5.339, 17.906], [0.096, 8.995, 21.64], [5.388, 7.244, 23.597], [5.584, 4.929, 16.086], [7.916, 3.782, 18.356], [2.947, 3.747, 23.661], [4.096, 5.494, 23.23], [10.48, 5.353, 19.525], [5.346, 8.989, 21.637], [2.572, 7.068, 16.136], [10.218, 7.568, 13.666], [6.56, 3.742, 20.04], [0.103, 5.489, 21.647], [4.098, 1.663, 17.599], [0.138, 0.239, 23.6], [7.87, 8.991, 21.844], [4.76, 1.186, 15.597], [3.809, 3.792, 13.758], [3.701, 10.038, 16.247], [7.723, 0.545, 17.938], [5.574, 3.116, 14.983], [8.125, 8.324, 10.465], [2.827, 8.175, 13.9], [4.447, 8.095, 15.196], [10.107, 1.135, 11.678], [8.436, 7.014, 11.696], [3.958, 4.278, 16.881], [7.324, 4.915, 12.997], [3.469, 5.932, 18.968], [0.225, 3.313, 10.311], [7.893, 2.654, 14.786], [6.878, 7.988, 13.83], [3.764, 8.584, 18.48], [5.599, 10.245, 14.092], [9.312, 0.234, 19.274], [7.172, 0.917, 15.949], [8.529, 6.584, 13.979], [6.721, 9.154, 17.896], [9.336, 3.632, 19.824], [1.51, 6.629, 14.187]]}, "run_times": ["melt and quench of 2 cells with the learned potential PET-MAD, 64 runs (168 atoms): 3,961 to 6,236 s each on 4 vCPUs (AMD EPYC, Intel Xeon).", "r²SCAN relaxation, 126 runs (168 atoms): 419 to 7,261 s each on 16 vCPUs (AMD EPYC, Intel Xeon).", "HSE06 single point, 4 runs (168 atoms): 572 to 2,660 s each on 16 vCPUs (AMD EPYC, Intel Xeon).", "r²SCAN relaxation, with no result as it passed its time limit: 21,604 s on 16 vCPUs (AMD EPYC)."]}